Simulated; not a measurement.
{"material": "amorphous SiO₂/largely crystalline HfO₂ with an oxide layer of Te, at 10.9×10¹⁴ cations/cm²", "family": "thinner and thicker dipole layers between amorphous silica and largely crystalline hafnia", "design": {"dopant": "Te", "codopant": null, "share": 50, "cations": 12}, "added_cations_1e14_per_cm2": {"Te": 10.88}, "method": "Learned potentials made this structure. NEP89 quenched the two films, and PET-MAD relaxed them, and then, with every mass set to 25 u, melted the middle of the stack at 5000 K, held it at 3200 K for 4.5 ps, cooled it to 1400 K in 9 ps and then to 100 K, and relaxed it. r²SCAN at 500 eV (PAW, Γ point, dipole correction) then relaxed it for up to 12 steps, towards 0.12 eV/Å. Atoms tagged 0 stayed where the potentials put them, and those tagged 2 moved as one body. The undoped stacks' and crystalline oxides' values were calculated beforehand in the DFT code, with the same PAW files. A threshold shift is the vacuum step of a blank, which is the same stack with a layer of HfO₂, less this stack's. The blank's layer has as many cations as this one. What HSE06 adds to the blank is taken from a blank with eight. No cell was tested for whether bonds still join the silica to the hafnia.", "check_against_measurements": "At this dose the method failed its check. With La, Al and Y, mean shifts from the blank were 0.37 V off, where predicting no shift gives 0.29, though the three came out in the measured order. From the stack with no layer, which wasn't the check's zero, they were 0.20 V off. The measured values were interpolated or scaled from other doses, and the other elements and quantities are unchecked at this one. No measured shift was compared for Te.", "limits": "There is no silicon channel, gate metal or fixed charge, and the layer was put at the interface by hand. The potentials have no explicit long-range electrostatics. PET-MAD's energies favour large dipoles more than r²SCAN's do, so it probably exaggerates differences between layers. The slab's free faces can set its gap. The melt's height is fixed by an assumed volume for each oxide, which the added thickness mostly repeats.", "note": "This is one small glass. Its step scatters from glass to glass by 0.6 to 1.2 V, depending on the layer, so only the mean of many is a prediction. A state's shares are as the DFT code divides it among the atoms, and another division would give other shares.", "zero_of_the_shifts": "The blank only adds HfO₂ to HfO₂, which should shift nothing, yet its vacuum step lies 0.41 ± 0.05 V from that of the stack with no layer, for an unknown cause. So the zero of these shifts is unsure by about that much, and those from the blank were mostly more negative than the measured ones.", "threshold_shift_of_all_cells_V": {"mean": -0.941, "standard_error": 0.08, "cells": 128, "mean_from_the_stack_with_no_layer": -0.531}, "r2SCAN": {"vacuum_step_hafnia_less_silica_eV": -1.051, "slab_gap_eV": 3.013, "highest_filled_state_shares": {"O": 0.71, "Si": 0.0, "Hf": 0.03, "Te": 0.26}, "lowest_empty_state_shares": {"O": 0.42, "Si": 0.0, "Hf": 0.05, "Te": 0.52}, "threshold_shift_V": -0.348, "largest_force_left_eV_per_angstrom": 0.459, "dopants": {"Te": {"effective_coordination_number": 3.19, "oxygen_bond_angstrom": 1.915, "share_of_its_oxygens_on_Si": 0.03, "share_of_its_oxygens_on_Hf": 0.73}}, "Si_O_Si_bridges": 48, "oxygens_on_one_Si": 1, "O_O_bonds": 0}, "structure_from_the_learned_potentials": {"cell_angstrom": [10.5, 10.5, 32.0], "elements": "O Si O O O Si Si Si Si O O Si O O Si O O Si O O O Si O O O O O Si Si Si O O O O O Si O Si O Si O O O Si Si O O O Si Si O O Si O Si O O O O O O Si O O Si O O O O O O Si Hf O O Hf O Hf O Hf O O Hf O Hf O O O O O Hf Hf Hf O O Hf O O O Hf O Hf O Hf O O O O Hf Hf Hf Hf O Hf O O O Hf O O O O O Hf O Hf O O O O Hf O O O O Hf O O O O O Hf O O Te Te Te Te O O O Te O O O O O O O O O O O Te Te O Te O Te O O O Te Te O Te O O O O", "tags": "000101101000011110101101111000110100010111000001100111101000011001010111222211211122221111112221221122221111221112222112212122111112211121222211111111111111111111111111111111111111", "positions_angstrom": [[9.705, 2.914, 5.323], [5.353, 4.503, 6.734], [2.316, 9.972, 5.848], [6.134, 3.736, 10.638], [0.91, 6.389, 7.664], [9.095, 6.28, 12.203], [5.187, 10.495, 11.744], [0.956, 6.766, 6.065], [1.55, 7.051, 11.689], [6.154, 0.969, 7.93], [7.594, 1.298, 5.761], [10.492, 2.656, 8.474], [0.578, 3.699, 7.378], [7.608, 8.689, 10.246], [4.914, 2.703, 10.876], [1.501, 7.232, 10.073], [2.179, 10.09, 10.238], [9.18, 1.547, 6.1], [5.251, 10.116, 10.162], [6.654, 5.392, 6.355], [9.561, 1.981, 11.998], [2.246, 9.907, 11.855], [1.204, 1.643, 8.852], [0.95, 0.183, 12.479], [7.961, 7.492, 12.544], [5.527, 1.595, 11.909], [9.097, 4.567, 12.058], [7.882, 5.614, 7.36], [3.874, 9.891, 6.385], [2.011, 6.292, 8.85], [0.126, 6.817, 12.378], [6.366, 6.313, 9.962], [5.508, 2.968, 6.217], [2.524, 5.788, 12.007], [10.183, 0.298, 5.75], [0.75, 9.684, 6.313], [4.953, 0.424, 5.682], [7.752, 7.173, 9.664], [9.308, 1.839, 7.698], [2.386, 4.417, 11.15], [10.14, 0.075, 10.192], [3.665, 3.502, 11.503], [0.666, 5.363, 5.241], [6.073, 1.426, 6.364], [3.725, 6.947, 6.547], [9.153, 5.271, 6.516], [5.13, 4.514, 8.355], [2.251, 4.828, 9.57], [10.007, 3.415, 11.376], [10.303, 4.247, 6.057], [4.221, 5.457, 6.09], [1.081, 3.64, 11.696], [0.981, 0.088, 9.264], [8.845, 9.963, 12.334], [6.315, 4.78, 9.432], [3.804, 10.355, 7.949], [9.878, 3.365, 9.773], [2.442, 7.147, 5.611], [4.506, 8.368, 6.31], [0.769, 9.697, 7.947], [0.193, 8.203, 5.848], [7.681, 8.928, 11.862], [6.289, 9.553, 12.439], [7.91, 7.113, 8.011], [4.909, 0.551, 8.898], [2.177, 8.374, 12.329], [7.689, 4.542, 8.581], [4.381, 1.948, 9.554], [3.37, 6.848, 8.143], [3.698, 10.382, 12.344], [8.942, 6.468, 10.502], [9.993, 0.437, 11.768], [0.959, 6.562, 26.32], [0.951, 2.56, 24.752], [0.959, 5.086, 24.936], [4.457, 1.308, 26.332], [9.545, 1.264, 22.775], [4.481, 7.253, 22.602], [2.709, 5.412, 26.752], [0.92, 2.0, 22.675], [3.481, 6.427, 17.822], [0.124, 6.641, 21.44], [6.206, 3.972, 25.226], [6.209, 0.16, 26.759], [0.955, 1.305, 26.332], [7.955, 10.339, 24.938], [4.468, 7.041, 20.643], [9.743, 1.401, 19.798], [1.015, 10.487, 21.359], [3.285, 3.594, 18.474], [4.262, 10.488, 22.515], [4.414, 3.081, 22.61], [7.957, 6.561, 26.323], [4.454, 7.809, 24.745], [0.957, 10.34, 24.931], [3.355, 1.976, 16.884], [2.706, 2.602, 26.706], [7.952, 2.562, 24.746], [2.922, 1.455, 22.857], [1.127, 8.262, 22.442], [6.21, 7.852, 26.7], [7.956, 1.31, 26.33], [4.458, 10.337, 24.943], [2.707, 3.97, 25.23], [7.809, 4.566, 16.303], [3.867, 10.414, 20.629], [7.518, 8.557, 21.104], [2.497, 8.018, 15.864], [6.207, 9.223, 25.228], [9.706, 9.226, 25.216], [7.708, 5.507, 18.168], [2.254, 10.128, 19.589], [5.555, 8.984, 22.899], [4.458, 6.556, 26.327], [2.701, 7.854, 26.697], [9.699, 2.606, 26.708], [7.953, 7.811, 24.738], [1.362, 4.992, 21.96], [3.794, 1.575, 14.797], [9.708, 5.417, 26.75], [4.456, 5.085, 24.937], [5.959, 4.862, 18.653], [9.707, 7.857, 26.687], [4.237, 5.362, 19.447], [4.454, 2.558, 24.747], [2.706, 9.223, 25.222], [2.636, 3.948, 23.182], [1.673, 3.032, 16.355], [10.398, 3.888, 22.874], [5.139, 1.04, 17.375], [7.577, 2.128, 22.664], [9.708, 0.162, 26.748], [6.207, 5.41, 26.751], [6.249, 6.313, 22.51], [2.853, 9.072, 23.105], [9.36, 10.267, 21.258], [2.702, 0.16, 26.751], [8.033, 3.36, 21.19], [7.956, 5.089, 24.935], [0.959, 7.811, 24.734], [6.204, 2.603, 26.701], [9.705, 3.974, 25.231], [6.252, 3.711, 23.195], [5.634, 1.413, 22.517], [7.952, 6.808, 21.854], [1.186, 9.305, 16.202], [4.265, 7.912, 17.035], [5.108, 2.861, 14.547], [10.028, 3.517, 14.881], [7.61, 0.727, 21.167], [6.278, 6.833, 15.358], [0.38, 7.317, 19.485], [8.933, 5.957, 14.053], [2.28, 0.271, 16.291], [0.41, 5.473, 16.964], [6.634, 1.815, 15.086], [3.768, 9.195, 18.372], [2.127, 1.419, 18.68], [9.829, 9.03, 22.95], [8.079, 6.184, 20.078], [2.458, 6.582, 22.675], [8.446, 7.21, 17.159], [9.783, 8.747, 19.968], [7.785, 7.834, 15.491], [1.471, 3.368, 19.053], [1.039, 9.028, 18.088], [6.891, 0.676, 16.842], [4.315, 4.143, 21.02], [8.283, 4.232, 14.558], [7.182, 10.101, 18.615], [8.902, 3.93, 18.701], [1.477, 2.992, 20.972], [8.145, 2.39, 19.554], [1.081, 4.606, 15.524], [6.03, 7.61, 18.405], [6.037, 9.009, 19.689], [4.567, 3.597, 16.181], [1.875, 5.23, 19.948], [6.615, 9.524, 15.939], [1.84, 8.18, 20.394]]}, "structure_after_r2SCAN": {"cell_angstrom": [10.5, 10.5, 32.0], "elements": "O Si O O O Si Si Si Si O O Si O O Si O O Si O O O Si O O O O O Si Si Si O O O O O Si O Si O Si O O O Si Si O O O Si Si O O Si O Si O O O O O O Si O O Si O O O O O O Si Hf O O Hf O Hf O Hf O O Hf O Hf O O O O O Hf Hf Hf O O Hf O O O Hf O Hf O Hf O O O O Hf Hf Hf Hf O Hf O O O Hf O O O O O Hf O Hf O O O O Hf O O O O Hf O O O O O Hf O O Te Te Te Te O O O Te O O O O O O O O O O O Te Te O Te O Te O O O Te Te O Te O O O O", "tags": "000101101000011110101101111000110100010111000001100111101000011001010111222211211122221111112221221122221111221112222112212122111112211121222211111111111111111111111111111111111111", "positions_angstrom": [[9.705, 2.914, 5.323], [5.353, 4.503, 6.734], [2.316, 9.972, 5.848], [6.132, 3.726, 10.628], [0.91, 6.389, 7.664], [9.062, 6.252, 12.193], [5.182, 10.492, 11.751], [0.956, 6.766, 6.065], [1.511, 7.036, 11.702], [6.154, 0.969, 7.93], [7.594, 1.298, 5.761], [10.492, 2.656, 8.474], [0.578, 3.699, 7.378], [7.608, 8.695, 10.234], [4.903, 2.703, 10.866], [1.478, 7.213, 10.08], [2.181, 10.087, 10.24], [9.18, 1.547, 6.1], [5.249, 10.12, 10.162], [6.654, 5.392, 6.355], [9.54, 1.967, 11.971], [2.238, 9.899, 11.861], [1.204, 1.643, 8.852], [0.944, 0.192, 12.464], [7.955, 7.485, 12.519], [5.496, 1.596, 11.899], [9.077, 4.544, 12.001], [7.882, 5.614, 7.36], [3.874, 9.891, 6.385], [2.011, 6.292, 8.85], [0.093, 6.779, 12.411], [6.37, 6.312, 9.96], [5.508, 2.968, 6.217], [2.49, 5.777, 12.013], [10.183, 0.298, 5.75], [0.75, 9.684, 6.313], [4.953, 0.424, 5.682], [7.754, 7.179, 9.661], [9.308, 1.839, 7.698], [2.375, 4.415, 11.144], [10.134, 0.068, 10.178], [3.664, 3.515, 11.489], [0.666, 5.363, 5.241], [6.073, 1.426, 6.364], [3.725, 6.947, 6.547], [9.153, 5.271, 6.516], [5.13, 4.514, 8.355], [2.255, 4.827, 9.561], [10.003, 3.394, 11.356], [10.303, 4.247, 6.057], [4.221, 5.457, 6.09], [1.075, 3.614, 11.669], [0.983, 0.086, 9.268], [8.85, 9.948, 12.326], [6.315, 4.779, 9.433], [3.804, 10.355, 7.949], [9.869, 3.372, 9.754], [2.442, 7.147, 5.611], [4.506, 8.368, 6.31], [0.769, 9.697, 7.947], [0.193, 8.203, 5.848], [7.682, 8.926, 11.85], [6.296, 9.551, 12.426], [7.91, 7.113, 8.011], [4.909, 0.551, 8.898], [2.127, 8.367, 12.334], [7.689, 4.542, 8.581], [4.371, 1.948, 9.542], [3.37, 6.848, 8.143], [3.698, 10.349, 12.356], [8.941, 6.467, 10.489], [9.991, 0.426, 11.756], [0.641, 6.266, 26.284], [0.633, 2.264, 24.716], [0.641, 4.789, 24.9], [4.139, 1.012, 26.296], [9.242, 1.077, 22.751], [4.263, 6.845, 22.56], [2.391, 5.116, 26.716], [0.644, 1.797, 22.622], [2.79, 5.992, 17.704], [-0.13, 6.27, 21.463], [5.888, 3.675, 25.19], [5.891, -0.136, 26.723], [0.637, 1.009, 26.296], [7.637, 10.043, 24.902], [3.997, 6.923, 20.6], [9.188, 0.972, 19.597], [0.642, 10.586, 21.151], [2.936, 3.334, 18.559], [3.923, 10.166, 22.379], [4.073, 2.811, 22.544], [7.64, 6.265, 26.287], [4.136, 7.513, 24.709], [0.639, 10.044, 24.895], [2.925, 1.83, 16.78], [2.388, 2.306, 26.671], [7.634, 2.266, 24.711], [2.644, 1.159, 22.787], [0.819, 7.813, 22.558], [5.892, 7.555, 26.664], [7.638, 1.014, 26.295], [4.14, 10.04, 24.908], [2.389, 3.674, 25.195], [7.236, 4.268, 16.012], [3.416, 10.196, 20.509], [6.719, 7.95, 20.515], [1.697, 7.785, 15.932], [5.889, 8.927, 25.192], [9.388, 8.93, 25.181], [7.314, 5.016, 17.966], [1.74, 9.99, 19.553], [5.216, 8.632, 22.808], [4.14, 6.26, 26.291], [2.383, 7.558, 26.662], [9.382, 2.31, 26.672], [7.635, 7.515, 24.702], [1.262, 4.68, 21.844], [3.209, 1.789, 14.66], [9.39, 5.12, 26.714], [4.138, 4.789, 24.901], [5.606, 4.51, 18.758], [9.39, 7.561, 26.652], [3.857, 5.184, 19.354], [4.136, 2.262, 24.711], [2.388, 8.926, 25.187], [2.287, 3.553, 23.195], [1.246, 3.064, 16.485], [10.208, 3.646, 22.701], [4.552, 0.672, 17.206], [7.237, 1.808, 22.606], [9.39, -0.134, 26.712], [5.889, 5.114, 26.715], [5.98, 5.868, 22.202], [2.455, 8.842, 23.057], [9.116, 10.08, 21.271], [2.384, -0.136, 26.715], [7.595, 2.928, 21.019], [7.639, 4.793, 24.899], [0.641, 7.515, 24.698], [5.886, 2.306, 26.666], [9.387, 3.677, 25.195], [5.904, 3.395, 23.145], [5.257, 1.15, 22.338], [7.571, 6.56, 21.461], [0.6, 9.274, 16.242], [3.562, 7.448, 16.842], [4.771, 2.788, 14.594], [9.636, 3.382, 14.879], [7.278, 0.261, 21.279], [5.944, 6.475, 14.714], [-0.02, 7.009, 19.599], [8.766, 5.83, 14.003], [1.859, 0.11, 16.116], [-0.509, 5.199, 17.112], [6.018, 1.407, 14.923], [3.252, 8.807, 18.141], [1.695, 1.217, 18.523], [9.614, 8.803, 22.932], [8.034, 5.713, 19.819], [2.236, 6.245, 22.734], [7.597, 6.862, 17.014], [9.285, 8.344, 20.208], [7.222, 7.601, 15.326], [1.102, 3.13, 19.004], [0.45, 9.053, 18.11], [6.263, 0.192, 16.668], [3.732, 4.247, 21.18], [7.956, 4.126, 14.32], [6.459, 9.537, 18.292], [8.277, 3.271, 18.362], [1.345, 2.739, 20.883], [7.566, 1.887, 19.423], [0.48, 4.596, 15.715], [5.13, 7.024, 18.242], [5.21, 8.55, 19.43], [4.359, 3.312, 16.331], [1.468, 5.068, 19.818], [5.84, 9.093, 15.709], [1.374, 8.046, 20.443]]}, "run_times": ["melt and quench of 2 cells with the learned potential PET-MAD, 64 runs (180 atoms): 2,871 to 10,060 s each on 4 vCPUs (AMD EPYC, Intel Xeon).", "r²SCAN relaxation, 128 runs (180 atoms): 181 to 1,734 s each on 16 vCPUs (AMD EPYC, Intel Xeon).", "HSE06 single point, 4 runs (180 atoms): 1,315 to 2,470 s each on 16 vCPUs (Intel Xeon)."]}